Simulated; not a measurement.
{"formula": "Sr4SnTe5", "space_group": "I4/mmm", "property": "band gap under pressure", "method": {"name": "r²SCAN+rVV10, from cells of slightly less and more volume with the shape and atoms relaxed, at 0 K", "program": "dft", "known_error": "In our tests of r²SCAN on nine mostly stiff crystals without moments, the gap's dE/d ln V was on average 1.0 eV from the measured one and its dE/dP 7 meV per GPa, though a soft crystal's error per GPa can be many times that."}, "notes": ["The slopes leave out spin–orbit coupling, which can change them.", "The remaining notes are on the crystal's structure and ground state.", "Without spin–orbit coupling, a narrow gap in r²SCAN+rVV10 of a compound of Sb, Te, Hg or Tl can be too wide as well as too narrow.", "With spin–orbit coupling a gap in r²SCAN+rVV10 is usually too narrow, so it needn't be nearer the real one than the gap without."], "structure": {"cell": {"a": 4.669, "c": 33.121}, "sites": [["Sr", "4e", 0, 0, 0.1994], ["Sr", "4e", 0, 0, 0.4011], ["Sn", "2a", 0, 0, 0], ["Te", "2b", 0, 0, 0.5], ["Te", "4e", 0, 0, 0.0978], ["Te", "4e", 0, 0, 0.3002]], "relaxed_in": "r²SCAN+rVV10", "starting_structure": "a calculated one from the Alexandria database"}, "values": {"gap_slope_with_pressure_meV_per_GPa": -35.8, "gap_slope_with_log_volume_eV": 1.36, "least_direct_gap_slope_with_log_volume_eV": 1.36, "hydrostatic_bulk_modulus_GPa": 38.1}, "ground_state": {"method": "r²SCAN+rVV10", "program": "dft", "energy_above_hull_meV_per_atom": 20, "band_gap_eV": 1.01, "band_gap_with_spin_orbit_eV": 0.88, "magnetic_order": "none"}, "notes_on_the_results": {"notes": ["With 2% less and more volume (steps of 0.02 in ln V), and the shape and atoms relaxed, the pressure changes by +0.79 and −0.73 GPa, which is a bulk modulus of 38.1 GPa. Each 1% of volume changes a by 0.33% and c by 0.34%.", "The r²SCAN+rVV10 gap changes by −27 meV when squeezed and by +27 meV when stretched, so dE/d ln V is 1.36 eV and dE/dP is −35.8 meV per GPa.", "The gap stays direct, so the least direct gap has nearly the same slope."]}, "run_times": {"this_property": ["r²SCAN+rVV10 relaxation in a fixed cell, 5 runs (10 atoms, 128 k-points): from 8 s (1 step) to 14 s (2 steps) on 16 vCPUs (AMD EPYC), summing to 61 s.", "r²SCAN+rVV10 single point with band energies, 3 runs (10 atoms, bands at 25 k-points): from 18 s to 20 s (both of those: 25 k-points) on 4 vCPUs (AMD EPYC), summing to 58 s.", "Together these used 20 vCPU-minutes."]}}